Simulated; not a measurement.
{"formula": "Li6MgBr8", "space_group": "Fm-3m", "property": "lattice thermal conductivity", "of": {"temperature_K": 600}, "method": {"name": "the phonons' Boltzmann equation with three-phonon, four-phonon and isotope scattering, and wave-like tunnelling between branches, on forces from r²SCAN", "program": "The DFT code, phono3py 4.13 and FourPhonon 1.3, with our own scripts for the force constants", "known_error": "In our tests near 300 K, some in PBEsol, crystals that were too anharmonic for this method or had imaginary modes came out at 0.3 to 4 times the measured value."}, "notes": ["The crystal is taken as perfectly ordered, and any mixing of its elements on one kind of site, as in a solid solution, would usually lower the conductivity, and greatly if their masses differ widely.", "An element's sites are numbered in the order in which the structure lists them.", "Wavevectors q are in the reciprocal axes of the conventional cell.", "The remaining notes are on the crystal's structure and ground state.", "The gap of a halide in r²SCAN is typically 25 to 35% too narrow, by our tests."], "caution": "Some of these results are doubtful; see the notes after them.", "structure": {"cell": {"a": 10.98}, "sites": [["Li", "24d", 0, 0.25, 0.25], ["Mg", "4a", 0, 0, 0], ["Br", "8c", 0.25, 0.25, 0.25], ["Br", "24e", 0.2433, 0, 0]], "relaxed_in": "r²SCAN", "starting_structure": "a calculated one from the Materials Project"}, "values": {"conductivity_W_per_m_K": null}, "ground_state": {"method": "r²SCAN", "program": "dft", "energy_above_hull_meV_per_atom": 4, "magnetic_order": "none"}, "notes_on_the_results": {"notes": ["The conductivity isn't settled, since in displacements as large as thermal motion's at 600 K the cubic forces are 33.7% of the harmonic ones, and we trust force constants of the lattice at rest only up to 30%. The fitted force constants give no imaginary phonon.", "Its phonons' widths are on average 47.0% of their frequencies, counting none as over 100%, where we trust this perturbation theory only up to 8%. Without four-phonon scattering, whose calculated rates are unsure once they are so high, the mean width would be 21.6%. The solution itself came to 0.52 W/(m K), as a mean over directions. That and the figures below may be far off, and count as no values. In our tests, crystals that were too anharmonic mostly came out at 0.4 to 0.9 times their measured conductivities, but CuI at 4 times. The force constants were fitted to the forces in 42 randomly displaced supercells, with Born charges found by perturbation theory with r²SCAN.", "The heat capacity is 1.85 MJ/(m³ K). In displacements as large as classical thermal motion's, the cubic forces are 34% of the harmonic ones. The strongest bonds set that figure, which says little of a loosely held atom. Over all the modes, most of which carry little heat, the phonons' widths are on average 47.0% of their frequencies, and would be 21.6% without four-phonon scattering. Four-phonon collisions make 28% of the scattering of those that carry the heat.", "Half of the heat is carried by phonons below 38 cm⁻¹, and nine tenths below 121, in a spectrum that reaches 354. Half is carried by free paths of over 3.8 nm, in modes that hold 0.78% of the heat capacity. Half is carried by phonons that are faster than 2.1 km/s, and half by those that live longer than 1.7 ps. These medians follow whichever modes still carry the heat, so more scattering can raise them.", "By frequency, in steps of 50 cm⁻¹ from zero, the shares of the heat are 69, 17, 4, 0, 2 and 3%, with 4% above 300. By branch, counted from the lowest at each wavevector, the first 6 carry 16, 33, 27, 1, 1 and 1%, and the other 39 together 21%.", "These are the 8 modes with the largest shares of the heat on this mesh of 729 wavevectors, each with its number of equivalent wavevectors, its frequency, speed and lifetime, and their joint share: branch 3 at q = (1/9, 1/9, 1/9), ×8, 22 cm⁻¹, 3.6 km/s, 8.1 ps, 10.5%; branch 2 at q = (2/9, 2/9, 0), ×12, 22 cm⁻¹, 2.2 km/s, 7.5 ps, 4.3%; branch 3 at q = (1/3, 1/9, 1/9), ×24, 38 cm⁻¹, 3.2 km/s, 1.7 ps, 3.6%; branch 3 at q = (2/9, 2/9, 0), ×12, 34 cm⁻¹, 3.3 km/s, 2.7 ps, 3.3%; branch 2 at q = (4/9, 2/9, 0), ×24, 33 cm⁻¹, 2.1 km/s, 3.9 ps, 3.2%; branch 1 at q = (2/9, 0, 0), ×6, 15 cm⁻¹, 2.2 km/s, 9.2 ps, 3.1%; branch 2 at q = (2/9, 0, 0), ×6, 15 cm⁻¹, 2.2 km/s, 9.2 ps, 3.1%; branch 2 at q = (1/3, 1/9, 1/9), ×24, 24 cm⁻¹, 2.0 km/s, 3.4 ps, 3.0%. The modes nearest Γ also stand for the longer waves that the mesh misses, so their shares, and those of the lowest frequencies, depend on the mesh. The four-phonon rates are sampled at random, so the lifetime and share of a mode that is scattered mostly that way can be far off.", "It would be 21% higher without four-phonon scattering, the same with one isotope of each element, and the same by relaxation times, which treat every collision as resisting the flow. Tunnelling between modes gives 52% of it, or 0.27 W/(m K), which is left out of the shares of the heat above. Our own correction for the longest sound waves, which phono3py's mesh samples poorly, gives 6% of the conductivity. In grains of 100 nm, whose walls scatter every phonon, it is 0.50 W/(m K), or 96% as much. That includes 0.27 W/(m K) of tunnelling, which was calculated again with the walls' scattering added to the modes' widths. Of the heat in those grains, tunnelling aside, half is carried below 41 cm⁻¹ and nine tenths below 192, and the lowest three branches carry 74%. Tunnelling isn't calculated again for the mean values without four-phonon scattering and with one isotope of each element, but is held at 0.27 W/(m K).", "By the fitted force constants, the lowest optical mode at Γ is 68 cm⁻¹, with 100% of its kinetic energy on Br (100% on Br2); and the lowest mode of the waves that double the cell, at L, is 41 cm⁻¹, moving the atoms mostly across the wavevector, with 93% of its kinetic energy on Br (74% on Br2 and 19% on Br1). A mode can be low because its atoms are heavy, so these shares needn't show which atom is held most loosely.", "At 600 K its phonons are strongly damped. Heat then also shifts their frequencies, which is left out, and can change the value by a third or more.", "A separate calculation of its harmonic spectrum, by frozen waves, found no imaginary mode at its own wavevectors."]}, "run_times": {"this_property": ["Drawing of randomly displaced supercells: 1 s on 4 vCPUs (Intel Xeon).", "r²SCAN single point, 26 runs: from 5 s (75 atoms, 2 k-points) to 18 s (45 atoms, 9 k-points) on 16 vCPUs, summing to 3.4 min.", "r²SCAN single point, 20 runs: from 7 s (60 atoms, 2 k-points) to 22 s (45 atoms, 4 k-points) on 4 vCPUs, summing to 4.2 min.", "r²SCAN DFPT permittivity and Born charges with their ground state (15 atoms, 3×3×3 k-mesh, further k-points of its own for the field's response): 15 s on 4 vCPUs (Intel Xeon 6975P-C).", "phono3py and FourPhonon, phonon Boltzmann transport with three-phonon scattering and randomly sampled four-phonon processes, after a fit of force constants to given forces (15 atoms, 729 three-phonon q-points): 2.6 min on 16 vCPUs (AMD EPYC).", "Together these used 1.9 vCPU-hours."]}}